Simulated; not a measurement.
{"formula": "Ba2H3Cl", "space_group": "P-3m1", "property": "Bader charges", "method": {"name": "r²SCAN, with Bader's analysis of the density", "program": "our DFT code", "known_error": "In our tests on over 100 crystals, our DFT code's and VASP's mean charges of an element differed by 0.01 e in the median, and by about 0.3 e at most, in perchlorates, where our DFT code's match a calculation with all the electrons."}, "notes": ["A Bader charge is not an oxidation state: in a salt it's usually smaller, and in an alloy it also counts how the atoms share the space.", "Our own script averages the atoms' charges, and gives any maximum of the density on a bond between two like atoms of a non-metal or metalloid to those atoms.", "The remaining notes are on the crystal's structure and ground state.", "The gap in r²SCAN is typically 20 to 30% too narrow, by our tests."], "values": {"mean_charges_e": {"Ba": 1.47, "H": -0.7, "Cl": -0.84}, "mean_basin_volumes_Å3": {"Ba": 26.6, "H": 12.2, "Cl": 33.7}}, "structure": {"cell": {"a": 4.427, "c": 7.289}, "sites": [["Ba", "2d", "1/3", "2/3", 0.2064], ["H", "1a", 0, 0, 0], ["H", "2d", "1/3", "2/3", 0.8407], ["Cl", "1b", 0, 0, 0.5]], "relaxed_in": "r²SCAN", "starting_structure": "a calculated one, made by putting other elements into a structure from the Materials Project or the Crystallography Open Database and relaxing it with the learned potential PET-OMat"}, "ground_state": {"method": "r²SCAN", "program": "our DFT code", "energy_above_hull_meV_per_atom": 3, "magnetic_order": "none"}, "run_times": {"this_property": ["Our DFT code, r²SCAN single point with Bader charges (6 atoms, 375 k-points): 13 s on 4 vCPUs (Intel Xeon)."]}}